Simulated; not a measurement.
{"formula": "Cd4Te3Se", "space_group": "P-43m", "property": "point defect", "of": {"defect": "Tb on Cd's site"}, "method": {"name": "r²SCAN+rVV10 supercell at one k-point, searched from several starting structures in PBEsol, corrected for its size, and set against HSE06's band edges, with the 4f electrons of Tb held in the core, as many as Tb³⁺ has", "program": "VASP 6.6.1, with our DFT code for the band edges and the permittivity, and pydefect 0.10.1 for the correction", "known_error": "This sort of defect wasn't checked systematically, but donors' levels deeper than 0.1 eV were 0.4 eV from measured ones on average, and anion vacancies' 0.6 eV; any level at which the 4f shell of Tb gains or loses an electron is missing, and so is any charge that needs one; formation energies were 0.5 eV off for Schottky and Frenkel pairs, nearly all in halides, and a like calculation of neutral oxygen vacancies was 0.8 eV off."}, "notes": ["Charges from +1 to −1 were calculated, in a supercell of 48 atoms whose images lie 11.1 Å apart. There, at one mean-value k-point, away from Γ, VASP relaxed nine defect structures with PBEsol, and then, with r²SCAN+rVV10, the best at each charge that the defect held. A relaxation stops, often at its first step in the second functional, once it is predicted to gain under 4 meV more in the first or 8 meV in the second, and that gain is counted. One that runs out of steps may have up to 50 meV left. The size correction (after Kumagai and Oba) uses a static permittivity of 10.5.", "The 4f electrons of Tb are held in the core, so any band edge, level or trapping that they would bring is left out.", "A DX centre isn't ruled out, since the search has missed that deep state of charge −1 in other such donors. Only the nearest neighbours are listed, so longer bonds may be left out.", "The remaining notes are on the crystal's structure and ground state.", "Without spin–orbit coupling, a narrow gap in r²SCAN+rVV10 of a compound of Sb, Te, Hg or Tl can be too wide as well as too narrow.", "With spin–orbit coupling a gap in r²SCAN+rVV10 is usually too narrow, so it needn't be nearer the real one than the gap without."], "caution": "Some of these results are doubtful; see the notes after them.", "values": {"host_band_gap_eV": 1.44, "stable_charges": [1, 0], "transition_levels": [{"charges": "+1/0", "above_valence_band_eV": 1.43, "below_conduction_band_eV": 0.01, "kind": "shallow donor"}], "formation_energy_with_fermi_level_at_valence_band_top_eV": {"+1": 0.53, "0": 1.95}, "formation_energy_with_fermi_level_in_mid_gap_eV": 1.25, "growth_for_these_energies": {"favours_the_defect": "most", "chemical_potentials_from_elements_at_0_K_eV": {"Tb": -3.35, "Cd": 0.0}, "in_equilibrium_with": ["the phases into which the crystal would decompose, in its place", "elemental Cd", "solid CdTe from the Materials Project", "solid Tb₂Se₃ from the Materials Project"]}}, "structure": {"cell": {"a": 6.414}, "sites": [["Cd", "4e", 0.2409, 0.2409, 0.2409], ["Te", "3c", 0, 0.5, 0.5], ["Se", "1a", 0, 0, 0]], "relaxed_in": "r²SCAN+rVV10", "starting_structure": "an ordered model of a disordered alloy, made by putting other elements into a structure from the Materials Project or the Crystallography Open Database and relaxing it with the learned potential PET-OMat"}, "ground_state": {"method": "r²SCAN+rVV10", "program": "our DFT code", "energy_above_hull_meV_per_atom": 11, "magnetic_order": "none"}, "notes_on_the_results": {"notes": ["Aligned by the mean electrostatic potential, HSE06's valence-band top lies 0.23 eV below r²SCAN+rVV10's, and its conduction-band bottom 0.21 eV above r²SCAN+rVV10's, whose gap is 1.01 eV with the supercell's settings. These values leave out spin–orbit coupling, which narrows the ground state's gap by 0.23 eV. Unless it is said below, a deep level stays put while those edges move, so its depth changes by that edge's shift.", "The level (+1/0) is shallow: no deeper state of its electron was found by a search that began in PBEsol, and a hydrogen-like model with a calculated band mass of 0.11 free-electron masses binds it by roughly 0.013 eV.", "At a charge of +1, it has 1 Se at 2.74 Å and 3 Te at 2.94 Å, where Cd had 1 Se at 2.68 Å and 3 Te at 2.81 Å.", "These energies put the crystal 11 meV per atom above its competing phases of other formulas, which is within the functional's error, so it is taken as level with them, which narrows the chemical potentials' range or fixes them.", "These numbers aren't settled, and are only for information. With the Fermi level at the valence-band top, the formation energy came out at 5.14 eV at a charge of −1.", "Another form of this crystal is 3 meV per atom lower, so this one may be unstable to a distortion that this supercell can't hold."]}, "run_times": {"this_property": ["Our DFT code, r²SCAN single point, 2 runs (8 atoms): 7 s (32 k-points) and 11 s (128 k-points) on 4 vCPUs (AMD EPYC).", "Our DFT code, r²SCAN single point with band energies, 3 runs (8 atoms): from 4 s (32 k-points, bands at 2 k-points) to 10 s (5×5×5 k-mesh, bands at 4 k-points) on 4 vCPUs (AMD EPYC), summing to 21 s.", "Our DFT code, HSE06 single point (8 atoms, 54 k-points): 25 s on 16 vCPUs (AMD EPYC).", "Our DFT code, r²SCAN DFPT Γ-point phonons, permittivity and Born charges with their ground state (8 atoms, 5×5×5 k-mesh, 7×7×7 k-mesh for the density and further k-points of its own for the field's response): 68 s on 16 vCPUs (AMD EPYC).", "pydefect, finite-size charge corrections, 9 runs: 2 s each on 4 vCPUs (AMD EPYC), summing to 18 s.", "Its runs, timed or not, include those on the perfect crystal, and any on an element, but not those behind its hull of competing phases."]}}